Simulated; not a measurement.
{"formula": "SrSb2S4", "space_group": "Cc", "property": "orbital make-up of the electronic states", "method": {"name": "r²SCAN+rVV10, with Löwdin's projections of the states", "program": "our DFT code", "known_error": "In our tests on 61 crystals, our DFT code and VASP agreed within 0.05 eV on a centre and 1 point on a share nine times in ten, but another choice of orbitals often changes a share by 10 to 60% of itself, and typically moves a centre by 0.1 eV, or by 0.3 for an early metal's d and 0.7 for a metal's p."}, "notes": ["Our DFT code projects the states on free atoms' orbitals, made orthogonal by Löwdin's method, and our own script averages over energy, so counts and shares are approximate.", "A shell's centre is the mean energy of the middle 80% of its filled states, over all its element's atoms, and its marks are the means around their 10% and 90% points. Its count includes its share of the bonds, so a formally empty shell has one too.", "Energies are from the valence-band top, and states are counted down to −17 eV. A shell may have gaps between its marks, so its centre is a mean and needn't be a level. Weight in a distant band can pull a mark far out, and the centre too.", "The shares of the highest filled and the lowest empty state are means over any states that are degenerate with them. Those within 0.3 eV can differ, since a flatter band nearby can outweigh that state.", "The rest of the states lies in shells that aren't named, such as most elements' outer s, or in no orbital, as between the atoms. Most metals' empty p shells aren't projected on, so their neighbours' counts and shares take in part of that weight.", "The empty d shell of Sr is projected on for the shares, and not for the counts.", "The d shell of Sr is wide enough to take in part of the neighbours' states, so its weight in the filled states can be too high.", "These states are calculated without spin–orbit coupling, which would split Sb 5p.", "The remaining notes are on the crystal's structure and ground state.", "The gap in r²SCAN+rVV10 is typically 20 to 30% too narrow, by our tests."], "values": {"filled_shells": {"Sb 5s": {"electrons_per_atom": 1.9, "centre_eV": -8.05, "lower_mark_eV": -13.5, "upper_mark_eV": -0.9}, "Sb 5p": {"electrons_per_atom": 2.3, "centre_eV": null, "lower_mark_eV": null, "upper_mark_eV": -1.6}, "S 3p": {"electrons_per_atom": 4.8, "centre_eV": -2.42, "lower_mark_eV": -5.3, "upper_mark_eV": -0.7}}, "shares_within_0.3_eV_of_the_valence_band_top_percent": {"S 3p": 72, "Sb 5s": 16, "Sb 5p": 7, "Sr 4d": 2, "the rest": 2}, "shares_within_0.3_eV_of_the_conduction_band_bottom_percent": {"Sb 5p": 56, "S 3p": 19, "Sr 4d": 7, "Sb 5s": 2, "the rest": 16}, "shares_of_the_highest_filled_state_percent": {"S 3p": 74, "Sb 5s": 16, "Sb 5p": 6, "Sr 4d": 2, "the rest": 2}, "shares_of_the_lowest_empty_state_percent": {"Sb 5p": 55, "S 3p": 16, "Sr 4d": 8, "Sb 5s": 3, "the rest": 18}}, "structure": {"cell": {"a": 8.847, "b": 12.286, "c": 7.876, "beta": 123.42}, "sites": [["Sr", "4a", 0, 0.1253, 0], ["Sb", "4a", 0.0154, 0.4885, 0.2365], ["Sb", "4a", 0.3263, 0.2528, 0.8477], ["S", "4a", 0.1117, 0.2628, 0.3647], ["S", "4a", 0.2446, 0.0547, 0.7671], ["S", "4a", 0.2733, 0.4795, 0.087], ["S", "4a", 0.4119, 0.1942, 0.2023]], "relaxed_in": "r²SCAN+rVV10", "starting_structure": "a calculated one from the Alexandria database"}, "ground_state": {"method": "r²SCAN+rVV10", "program": "our DFT code", "energy_above_hull_meV_per_atom": 69, "magnetic_order": "none"}, "notes_on_the_results": {"notes": ["Part of Sb 5p lies far down, among the s bands, which pull its lower mark down to −12.3 eV, and can pull its centre too, which comes out at −4.47 eV, so neither is given as a value.", "The remaining notes are on the crystal's structure and ground state.", "The crystal lies 69 meV per atom above another structure of this formula, one built by analogy with a form of BaSb₂S₄, in space group P2_1/c."]}, "run_times": {"this_property": ["Our DFT code, r²SCAN+rVV10 single point with density of states, 2 runs (14 atoms, 4×4×4 k-mesh, 9×9×9 k-mesh for the density of states): 67 to 71 s each on 16 vCPUs (AMD EPYC).", "Of these, the runs added for the analysis of the shells (methods run: r²SCAN+rVV10) used 18 vCPU-minutes.", "Of these, the runs added for the analysis of the band edges (methods run: r²SCAN+rVV10) used 19 vCPU-minutes.", "A calculation may also rest on runs that weren't added for it."]}}